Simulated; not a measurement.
{"formula": "SrSn3Sb4", "space_group": "Pnma", "property": "band gap", "method": {"name": "HSE06, without phonons or spin–orbit coupling, but for the values that name the coupling", "program": "dft", "known_error": "In our tests HSE06 closed several narrow gaps, of up to 0.3 eV, and an optical one of 0.75 eV. A zero can also be false where the real crystal has a lower symmetry."}, "caution": "The crystal's structure or ground state is in some doubt; see the notes after the results.", "values": {"band_gap_eV": 0.0, "band_gap_with_spin_orbit_eV": 0.0}, "structure": {"cell": {"a": 10.132, "b": 4.374, "c": 23.186}, "sites": [["Sr", "4c", 0.0601, 0.25, 0.1308], ["Sn", "4c", 0.2757, 0.25, 0.2501], ["Sn", "4c", 0.3501, 0.25, 0.0117], ["Sn", "4c", 0.46, 0.25, 0.8494], ["Sb", "4c", 0.0366, 0.25, 0.7675], ["Sb", "4c", 0.0712, 0.25, 0.9716], ["Sb", "4c", 0.203, 0.25, 0.5928], ["Sb", "4c", 0.2086, 0.25, 0.3735]], "relaxed_in": "r²SCAN+rVV10", "starting_structure": "a measured one from the Crystallography Open Database"}, "ground_state": {"method": "r²SCAN+rVV10", "program": "dft", "energy_above_hull_meV_per_atom": 0, "band_gap_eV": 0.0, "band_gap_with_spin_orbit_eV": 0.0, "magnetic_order": "none"}, "notes_on_the_results": {"notes": ["The bands touch, cross or nearly do, so any gap is under 0.05 eV.", "The band edges aren't followed once the gap has closed, so how far the bands overlap or have crossed is unknown.", "When HSE06 is made self-consistent with spin–orbit coupling, any gap is still under 0.05 eV.", "The remaining notes are on the crystal's structure and ground state.", "The ground state's bands, in r²SCAN+rVV10, touch or overlap only slightly, and that functional can close a real gap."]}, "run_times": {"this_property": ["HSE06 single point with band energies, 2 runs (32 atoms): 1.8 min (6 k-points, bands at 9 k-points) and 2.0 min (10 k-points, bands at 8 k-points) on 32 vCPUs (AMD EPYC).", "HSE06+SOC single point with band energies (32 atoms, 10 k-points, bands at 2 k-points): 22 min on 8 vCPUs (AMD EPYC).", "Together these used 5.0 vCPU-hours."]}}